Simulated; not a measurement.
{"formula": "YInWO6", "space_group": "P4_2nm", "property": "relaxed structure and formation energy", "method": {"name": "r²SCAN", "program": "dft", "known_error": "On oxides and halides in our tests, it missed measured formation enthalpies by 0.07 eV per atom and volumes by 1% on average. Its competing phases and elements may have used any of our builds. Put on one zero, their energies agreed within 0.13 meV per atom in nine of ten, but about one magnetic run in fifty ended in another state."}, "notes": ["A learned potential took the relaxation's first steps, and DFT finished it. No distortion of lower symmetry was looked for, except any that an order of spins or orbitals brings, so the crystal may be unstable against one.", "The values with spin–orbit coupling rest on a further run, with no atom moved. All the others leave it out.", "The hull is built from a list of measured and predicted phases of these elements, in the same method. Most of those were relaxed by a learned potential and then loosely by DFT, which in a few left the potential's cell as it was.", "In our tests the cohesive energies of 22 transition metals missed by 0.4 eV per atom on average, and a compound carries its elements' errors in proportion.", "A label such as O1 counts that element's sites, in the structure's order.", "Our list of phases has no other structure of this formula, so none was compared.", "The gap in r²SCAN is typically 20 to 30% too narrow, by our tests."], "structure": {"cell": {"a": 4.895, "c": 9.72}, "sites": [["Y", "2a", 0, 0, 0], ["In", "2a", 0, 0, 0.3306], ["W", "2a", 0, 0, 0.6669], ["O", "4c", 0.1806, 0.1806, 0.514], ["O", "4c", 0.1905, 0.1905, 0.8077], ["O", "4c", 0.2213, 0.2213, 0.1706]], "relaxed_in": "r²SCAN", "before_relaxation": {"source": "a calculated one from the Alexandria database", "space_group": "P4_2nm", "cell": {"a": 4.965, "c": 9.853}, "sites": [["Y", "2a", 0, 0, 0], ["In", "2a", 0, 0, 0.3302], ["W", "2a", 0, 0, 0.6664], ["O", "4c", 0.1813, 0.1813, 0.5136], ["O", "4c", 0.1901, 0.1901, 0.8093], ["O", "4c", 0.2198, 0.2198, 0.1693]]}}, "values": {"formation_energy_eV_per_atom": -2.629, "energy_above_hull_meV_per_atom": 68, "cohesive_energy_eV_per_atom": 6.13, "band_gap_eV": 2.84, "gap_is_direct": true, "least_direct_gap_eV": 2.84, "density_g_per_cm3": 6.9, "volume_Å3_per_atom": 12.94, "magnetic_order": "none", "formation_energy_with_spin_orbit_eV_per_atom": -2.622, "band_gap_with_spin_orbit_eV": 2.81, "least_direct_gap_with_spin_orbit_eV": 2.81, "dimensions_of_bonding": 3, "is_polar": true, "nearest_neighbours_Å": {"W–O": 1.9, "In–O": 2.15, "Y–O": 2.21}, "neighbours": {"Y": "6 O (2 at 2.21, 2 at 2.26 and 2 at 2.29 Å) [YO₆ octahedron, angles 70 to 102°]", "In": "6 O (2 at 2.15 and 4 at 2.18 Å) [InO₆ octahedron, angles 70 to 100°]", "W": "6 O (2 at 1.90, 2 at 1.93 and 2 at 1.94 Å) [WO₆ octahedron, angles 80 to 96°]", "O1": "1 W at 1.94 Å, 1 In at 2.18 Å and 1 Y at 2.21 Å", "O2": "1 W at 1.90 Å, 1 In at 2.15 Å and 1 Y at 2.29 Å", "O3": "1 W at 1.93 Å, 1 In at 2.18 Å and 1 Y at 2.26 Å"}, "shortest_distances_of_other_pairs_Å": {"Y–In": 3.21, "Y–W": 3.24, "In–W": 3.27}, "lowest_mixture_of_other_formulas": [{"formula": "Y2W3O12", "space_group": "C2/c", "share_of_atoms": 0.472, "formation_energy_eV_per_atom": -2.866, "structure_is_by_analogy": true}, {"formula": "In2O3", "space_group": "Ia-3", "share_of_atoms": 0.278, "formation_energy_eV_per_atom": -1.851, "structure_is_from": "the Materials Project"}, {"formula": "Y2WO6", "space_group": "P2/c", "share_of_atoms": 0.25, "formation_energy_eV_per_atom": -3.321, "structure_is_from": "the Materials Project"}], "energy_above_that_mixture_meV_per_atom": 68}, "notes_on_the_results": {"notes": ["Through its 6 O, Y shares edges with 1 In and 1 W, and corners with 4 In and 4 W. Through its 6 O, In shares edges with 1 Y and 1 W, and corners with 4 Y and 4 W. Through its 6 O, W shares edges with 1 Y and 1 In, and corners with 4 Y and 4 In.", "The formation energy is relative to hcp Y (ferromagnetic in r²SCAN, unlike the real metal; the moments lower that metal by about 40 meV per Y atom), tetragonal In, bcc W and O₂ molecules.", "No moments survive from a start with parallel spins.", "The band gap is direct, at Γ."]}, "run_times": {"relaxation_and_ground_state": ["The learned potential PET-MAD, first guess at the structure, which DFT may not use (18 atoms): 14 s on 4 vCPUs (AMD EPYC).", "r²SCAN single point, 3 runs (18 atoms): from 11 s (32 k-points) to 22 s (192 k-points) on 4 vCPUs (AMD EPYC), summing to 51 s.", "r²SCAN relaxation (18 atoms, 75 k-points, 5 steps): 19 s on 4 vCPUs (AMD EPYC).", "r²SCAN single point with band energies, 2 runs (18 atoms, 75 k-points): 14 s (bands at 10 k-points) and 26 s (bands at 45 k-points) on 4 vCPUs (AMD EPYC).", "r²SCAN+SOC single point with band energies (18 atoms, 32 k-points, bands at 10 k-points): 9 s on 16 vCPUs (AMD EPYC).", "Together these used 11 vCPU-minutes."]}}